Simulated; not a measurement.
{"film": "amorphous In–Ga–Zn oxide (In:Ga:Zn = 1:4:1)", "defect": "an oxygen vacancy", "method": "Plane-wave PAW DFT in VASP 6.6.1, with the potentials In_d, Ga_d_GW, Zn, O and H, at 450 eV, in a periodic amorphous cell of about 72 metal atoms, made self-consistent at the one k-point (¼, ¼, ¼). Each run begins with a rough one in PBEsol, which in a charged cell gives a BRMIX warning, as it starts from neutral atoms. Every run is a single point at a structure that r²SCAN relaxed in our DFT code, in a cell that a learned potential had quenched. A defect's structure is a minimum from a search about one site. It needn't be the lowest there, nor its charge the stable one. The cell has one defect for about 100 O, and a uniform background cancels any charge. Its O are matched to the perfect film's by the least movement, which also names any vacant site, and a distance from the defect is from the nearest of that site and its H. r²SCAN and LAK are meta-GGAs, and HSE06 is a screened hybrid. A quadrupole coupling, as NMR sees it, is C_Q = eQV_zz/h, where V_zz is the largest principal value in size of the electric field gradient at the nucleus, with the atoms at rest and no spin. η is that tensor's asymmetry, from 0 to 1, and near 1 the sign of C_Q means little. Q is 2.85783 for ²H, −25.58 for ¹⁷O, 772 for ¹¹⁵In, 107 for ⁷¹Ga and 122 for ⁶⁷Zn, in mb (Pyykkö, Mol. Phys. 116, 1328, 2018), the last good to 8%. The cores are frozen, so their polarisation is left out. The atoms described are any H, any hydroxyl's O, the nearest metal to any H on metal and, where electrons are trapped, the nearby metal or pair of metals whose spheres gain most s electrons in r²SCAN. Beside an H, those must also match the metals that hold the electrons in our DFT code. If that leaves no O or no metal, the most changed one is added, which is that within 4 Å whose 1s level the defect moves most, up or down. In, Ga and Zn count as bonded to O within 2.65, 2.35 and 2.5 Å, and to H within 2.45, 2.2 and 2.25, and H to O within 1.3.", "film's_making": "The film is modelled by 8 cubic, periodic and stoichiometric cells of 174 atoms, with no surface and no hydrogen of their own. A learned potential cooled each from a melt, at 10 K/ps from 1,900 to 700 K, at no pressure. r²SCAN relaxed the cells to zero pressure, though a cube keeps a shear stress of about 1 GPa, and aged them: it put a vacancy (neutral, and +2) or a proton at each O, or a hydride beside each metal atom, relaxed, undid that and relaxed again, and kept any form that was over 0.04 eV lower with no O–O or metal–metal bond. A wider search can still find lower ones. A sputtered or ALD film isn't made so, and its structure may differ.", "known_errors": "Against PySCF's r²SCAN with all electrons in 11 small molecules, the gradients at In, Ga and Zn were on average 10 to 12% too small with the usual potentials, and 2 to 4% with semicore ones, which free the next s and p shells. With either they were about 4% too small at O, and 3% too large at H. In four cells of amorphous InGaZnO₄, semicore potentials raised In's by 10%, Ga's by 9% and Zn's by 4%. No value here is corrected for that. In five defects' cells with the usual potentials, a cutoff of 600 eV or four k-points moved an element's in r²SCAN by under 1% on average. No larger cell was tried, and no second code has repeated a film.", "lab_check": "Against seven measured couplings of Zn, Ga and O in crystalline oxides and hydroxides, r²SCAN's median miss was 20%, which misses our bar of 15%, LAK's 20% and HSE06's 18%. r²SCAN's were 20 to 26% too small at three Ga, 43% at the one Zn, and up to 17% too large at three O. With semicore potentials, which we tried afterwards, its median miss was 18%. We found none at In or H, or in a film.", "series": "Quadrupole couplings: oxygen vacancies in amorphous In–Ga–Zn oxide (In:Ga:Zn = 1:4:1)", "cell": {"name": "cell 2, site 164", "atoms_with_no_defect": "In12 Ga48 Zn12 O102", "side_Å": 12.82, "film's_density_g/cm³": 5.53}, "charge": "0", "metals_about_the_vacant_site_in_the_perfect_film": "Ga3", "atoms_within_4_Å_of_the_defect_or_described_below,_by_their_numbers_in_this_cell,_xyz_in_Å": "the vacant site: 0.00 0.00 0.00; Ga 52: -1.44 0.04 0.72; Ga 13: -0.23 -1.39 -0.97; O 79: -0.54 1.13 1.93; Ga 26: 1.24 1.32 1.57; O 169: 2.62 0.17 0.92; O 137: 0.62 -2.74 0.37; Ga 33: 1.90 -1.63 1.34; O 103: -2.83 1.05 -0.06; O 88: -2.49 -1.50 1.08; O 154: 1.06 -0.88 2.86; O 80: 1.65 2.69 0.46; O 144: -1.85 -2.04 -1.63; Ga 57: -2.02 2.10 -1.31; O 167: -1.10 1.39 -2.69; O 84: 0.94 -2.22 -2.20; Zn 71: 0.80 1.21 -3.01; O 106: -1.08 3.24 -0.23; O 155: 2.43 0.12 -2.46; Ga 34: 3.46 -0.05 -0.86; O 105: 3.02 -1.99 -0.24; Zn 60: 0.65 3.79 -0.79; Ga 56: -3.35 -2.05 -0.51", "nuclei": [{"nucleus": "¹⁷O of atom 79", "is": "the most changed O within 4 Å", "neighbours_(and_how_many_O_each_metal_has)": "Ga at 1.83 Å (4 O), Ga at 1.86 Å (3 O), In at 2.21 Å (6 O)", "from_the_defect_Å": 2.3, "in_the_perfect_film": "Ga at 1.83 Å (4 O), Ga at 1.88 Å (5 O), In at 2.14 Å (5 O)", "moved_from_there_Å": 0.29, "in_the_perfect_film_in_r²SCAN": {"C_Q_MHz": 6.25, "η": 0.37}, "C_Q_MHz": {"r²SCAN": 7.12, "LAK": 6.75, "HSE06": 7.29}, "η": {"r²SCAN": 0.27, "LAK": 0.3, "HSE06": 0.26}}, {"nucleus": "⁷¹Ga of atom 13", "is": "a metal with a share of the trapped electrons", "neighbours": "O at 1.87, 1.89 and 2.08 Å; nearest metal Ga at 2.52 Å", "from_the_defect_Å": 1.71, "in_the_perfect_film": "O at 1.82, 1.83, 1.84 and 1.94 Å; nearest metal Ga at 2.96 Å", "moved_from_there_Å": 0.22, "s_electrons_gained_in_r²SCAN": 0.12, "in_the_perfect_film_in_r²SCAN": {"C_Q_MHz": 24.0, "η": 0.42}, "C_Q_MHz": {"r²SCAN": 32.0, "LAK": 32.8, "HSE06": 33.2}, "η": {"r²SCAN": 0.72, "LAK": 0.78, "HSE06": 0.74}}, {"nucleus": "⁷¹Ga of atom 52", "is": "a metal with a share of the trapped electrons", "neighbours": "O at 1.86, 1.88 and 1.90 Å; nearest metal Ga at 2.52 Å", "from_the_defect_Å": 1.61, "in_the_perfect_film": "O at 1.83, 1.85, 1.87 and 1.92 Å; nearest metal Ga at 2.89 Å", "moved_from_there_Å": 0.39, "s_electrons_gained_in_r²SCAN": 0.06, "in_the_perfect_film_in_r²SCAN": {"C_Q_MHz": -20.4, "η": 0.94}, "C_Q_MHz": {"r²SCAN": 15.8, "LAK": 15.7, "HSE06": 16.2}, "η": {"r²SCAN": 0.46, "LAK": 0.37, "HSE06": 0.45}}], "other_atoms_within_4_Å": {"columns": "the atom (and its neighbours), its distance from the defect in Å, C_Q in MHz in the perfect film in r²SCAN, the same here in r²SCAN, LAK and HSE06, and η here in r²SCAN", "rows": ["Ga 26 (4 O, was 5 O) 2.40 -19.9 -19.7 -19.8 -20.6 0.95", "O 169 (Ga4) 2.78 2.43 -2.56 -2.45 -2.62 0.45", "O 137 (InGa3) 2.84 1.52 -1.11 -1.07 -1.16 0.42", "Ga 33 (5 O) 2.84 -17.8 -16.0 -16.2 -16.6 0.62", "O 103 (Ga2Zn) 3.02 4.93 5.32 5.04 5.44 0.18", "O 88 (InGa2) 3.10 5.50 5.36 5.04 5.57 0.42", "O 154 (InGa2) 3.18 4.91 5.48 5.20 5.63 0.46", "O 80 (Ga2Zn) 3.18 4.81 4.79 4.47 4.99 0.51", "O 144 (Ga2Zn) 3.19 3.95 3.48 3.22 3.58 0.78", "Ga 57 (4 O) 3.20 22.8 19.8 19.8 20.4 0.94", "O 167 (InGaZn) 3.22 5.31 5.29 4.94 5.48 0.59", "O 84 (Ga3) 3.27 5.91 5.90 5.61 6.10 0.55", "Zn 71 (4 O) 3.34 17.9 18.3 18.6 18.7 0.79", "O 106 (Ga2Zn) 3.42 5.07 5.18 4.90 5.29 0.70", "O 155 (Ga2Zn) 3.46 5.78 5.81 5.63 5.93 0.28", "Ga 34 (5 O) 3.57 8.1 8.4 8.3 8.6 0.27", "O 105 (Ga4) 3.62 3.14 2.83 2.71 2.93 0.53", "Zn 60 (5 O) 3.93 -8.0 -7.0 -7.2 -7.2 0.40", "Ga 56 (4 O) 3.96 25.6 23.2 23.0 23.7 0.55"]}, "run_times": ["r²SCAN ground state, with core levels and field gradients, in VASP, 2 runs (173 to 174 atoms): 616 to 726 s each on 16 vCPUs (AMD EPYC).", "LAK ground state, with core levels and field gradients, in VASP (173 atoms): 1,064 s on 16 vCPUs (AMD EPYC).", "HSE06 ground state, with core levels and field gradients, in VASP (173 atoms): 3,448 s on 16 vCPUs (AMD EPYC)."]}